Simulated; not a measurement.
{"formula": "BaNb2O6", "space_group": "Pbam", "property": "point defect", "of": {"defect": "interstitial Ba"}, "method": {"name": "r²SCAN supercell at one k-point, searched from several starting structures in PBEsol, relaxed in VASP, given its energies by single points in our DFT code, corrected for its size, and set against HSE06's band edges", "program": "VASP 6.6.1 for the supercells' structures, with our DFT code for their energies, our DFT code for the band edges and the permittivity, and pydefect 0.10.1 for the correction", "known_error": "This sort of defect wasn't checked systematically, but donors' levels deeper than 0.1 eV were 0.4 eV from measured ones on average, and anion vacancies' 0.6 eV; formation energies were 0.5 eV off for Schottky and Frenkel pairs, nearly all in halides, and a like calculation of neutral oxygen vacancies was 0.8 eV off. All those tests but the oxygen vacancies' had VASP's energies for the supercells, and not our DFT code's. The cells weren't relaxed again in our DFT code, which would usually change the energies only slightly."}, "notes": ["Only its likeliest places were calculated, so a lower one may have been missed. Only the nearest neighbours are listed, so longer bonds may be left out. In such a compound of Nb, HSE06's gap may be too wide as well as too narrow, and the levels' depths err with it. The edges' error also passes into the formation energies of charged states, and of those with a shallow or localised carrier.", "The remaining notes are on the crystal's structure and ground state.", "A measured crystal that otherwise matches it is reported with a distortion to a lower symmetry, which the calculated one lacks.", "In a wide-gap oxide of Ti, V, Nb, Ta, Mo or W, the gap in r²SCAN is typically 0 to 15% below the measured edge of absorption, by our tests."], "caution": "Some of these results are doubtful; see the notes after them.", "structure": {"cell": {"a": 6.13, "b": 10.47, "c": 3.897}, "sites": [["Ba", "2a", 0, 0, 0], ["Nb", "4h", 0.0447, 0.3483, 0.5], ["O", "4g", 0.0925, 0.3483, 0], ["O", "4h", 0.1136, 0.8048, 0.5], ["O", "4h", 0.1955, 0.5397, 0.5]], "relaxed_in": "r²SCAN", "starting_structure": "a measured one from the Crystallography Open Database"}, "values": {"host_band_gap_eV": 4.08, "stable_charges": [2, 1], "further_charges_may_be_stable": true, "transition_levels": [{"charges": "+2/+1", "above_valence_band_eV": null, "below_conduction_band_eV": null}], "formation_energy_with_fermi_level_at_valence_band_top_eV": {"+2": -3.29, "+1": null}, "formation_energy_with_fermi_level_in_mid_gap_eV": 0.79, "growth_for_these_energies": {"favours_the_defect": "most", "chemical_potentials_from_elements_at_0_K_eV": {"Ba": -3.15}, "in_equilibrium_with": ["solid Ba₉Nb₁₀O₃₀ from the Materials Project"]}, "opposite_growth": {"chemical_potentials_from_elements_at_0_K_eV": {"Ba": -6.77}, "in_equilibrium_with": ["O₂ gas at 1000 K and 1 bar", "solid Nb₂O₅ from the Materials Project"], "adds_to_formation_energy_eV": 3.62}, "unpaired_electrons": {"+2": 0, "+1": 1}}, "ground_state": {"method": "r²SCAN", "program": "our DFT code", "energy_above_hull_meV_per_atom": 0, "magnetic_order": "none"}, "notes_on_the_results": {"notes": ["Charges from +2 to 0 were calculated, in a supercell of 72 atoms whose images lie 9.9 Å apart. There, at one mean-value k-point, away from Γ, VASP relaxed five defect structures with PBEsol, and then, with r²SCAN, the best at each charge that the defect held. A relaxation stops, often at its first step in the second functional, once it is predicted to gain under 4 meV more in the first or 8 meV in the second, and that gain is counted. One that runs out of steps may have up to 50 meV left. The size correction (after Kumagai and Oba) uses a static permittivity of 17 to over 200 by axis.", "Aligned by the mean electrostatic potential, HSE06's valence-band top lies 0.71 eV below r²SCAN's, and its conduction-band bottom 0.34 eV above r²SCAN's, whose gap is 3.04 eV with the supercell's settings. Unless it is said below, a deep level stays put while those edges move, so its depth changes by that edge's shift.", "The formation energies and levels are from single points in our DFT code with r²SCAN, at the same k-point, on the structures that VASP relaxed: the perfect cell's and the defect's at a charge of +2, and also as the trapped electron distorts it. The elements' energies are our DFT code's too, as the chemical potentials are. The structures, the spins, the orbitals that decide which states count, the band masses and the relaxation that follows a capture are VASP's. So are r²SCAN's own gap and band edges above.", "It isn't known whether the defect can turn negative.", "At a charge of +2, it has 9 O at 2.55 to 3.00 Å and 1 Ba at 3.07 Å, and one Ba atom has moved 1.5 Å away from it. At a charge of +1 the defect has the localised electron. 51% of its orbital is on one Nb, with 15% in all on two more Nb nearby. The first Nb's 6 bonds to O, of 1.90 to 2.14 Å, change by between −0.02 and +0.06 Å.", "From its element at 0 K, whatever else that would form, it costs 3.15 eV less.", "The following capture's numbers are only for information, and aren't settled, since the energy of one of its two charges isn't. At a charge of +1 the defect can capture a hole from the valence-band top, which frees 3.79 eV. The atoms then move, by 2.1 amu^½ Å in mass-weighted distance, and give 0.62 eV to phonons, so the emission peaks at 3.17 eV. Of that relaxation, 0.31 eV is the correction for the cell's size, mostly for the ions' polarisation beyond it. The motion and its forces are only those within the cell. By the forces that set off that motion, the phonons' mean energy is 83 meV, and so the Huang–Rhys factor is 7.6. That makes the band 0.53 eV wide at half its height in the cold, and 0.56 eV at 300 K. The two states' parabolas cross 4.0 eV up, which is the classical barrier to capture without light. Any error in HSE06's gap passes into these energies.", "At a charge of +1 the electron is loosely trapped. In our tests such ones came out up to 1.1 eV deeper than in HSE06, so that charge's energy and levels aren't settled. Whether a charge more negative than +1 is stable isn't known, since that turns on an energy that this method can't give.", "These numbers aren't settled, and are only for information. With the Fermi level at the valence-band top, the formation energy came out at 0.51 eV at a charge of +1 and 4.58 eV or less at 0. A bound isn't a run's energy, but that of the next charge with a weakly bound carrier added. A localised carrier's energy is from an orbital of the distorted cell without it, and moves with its band edge from r²SCAN to HSE06. Counted from the valence-band top, the runs put the level (+2/+1) at 3.79 eV.", "O₂ is taken as no richer than at 1000 K and 1 bar, and all else is at 0 K. With the Fermi level less than 1.64 eV above the valence-band top its energy is below zero, so it would form until it had pushed the Fermi level back.", "The remaining notes are on the crystal's structure and ground state.", "The crystal's relaxation began in space group P2_1/c with 18 atoms in the primitive cell, and ended within 0.03 Å of the higher symmetry of space group Pbam."]}, "run_times": {"this_property": ["Our DFT code, r²SCAN single point, 4 runs: from 12 s (18 atoms, 36 k-points) to 61 s (73 atoms, 1 k-point, charged cell) on 4 vCPUs, summing to 2.0 min.", "Our DFT code, r²SCAN single point (18 atoms, 150 k-points): 9 s on 16 vCPUs (AMD EPYC).", "Our DFT code, HSE06 single point with band energies (18 atoms, 30 k-points, bands at 3 k-points): 81 s on 16 vCPUs (Intel Xeon).", "Our DFT code, r²SCAN single point with band energies, 2 runs (18 atoms, 84 k-points): 15 s (bands at 4 k-points) and 23 s (bands at 14 k-points) on 4 vCPUs.", "Our DFT code, r²SCAN DFPT Γ-point phonons, permittivity and Born charges with their ground state (18 atoms, 36 k-points, 36-point k-mesh for the density and further k-points of its own for the field's response): 37 s on 16 vCPUs (AMD EPYC).", "Our DFT code, r²SCAN DFPT Γ-point phonons with their ground state (18 atoms, 150 k-points): 2.1 min on 16 vCPUs (Intel Xeon).", "pydefect, finite-size charge corrections, 12 runs: 2 to 13 s each on 4 vCPUs, summing to 56 s.", "Its runs, timed or not, include those on the perfect crystal, and any on an element, but not those behind its hull of competing phases."]}}